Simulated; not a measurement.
{"formula": "CaTi4O8", "space_group": "C2/m", "property": "effective masses", "method": {"name": "r²SCAN+U without spin–orbit coupling or phonons, as the bare bands' conductivity masses, averaged over each edge's carriers at 300 K", "program": "The DFT code and BoltzTraP2 26.3.1", "known_error": "We have no test on magnets, whose masses depend strongly on the functional and the U."}, "notes": ["A carrier's mass is the harmonic mean over directions.", "The distance to the next band is the least at one k-point, among the states within 0.1 eV of the edge.", "A density-of-states mass is that of one band with both spins which would hold as many carriers.", "The moments are held in their order, which a real crystal may have lost at 300 K. Another order, even of nearly the same energy, can halve or double a heavy mass.", "These masses can depend strongly on the U, and with the same U two codes differed by a quarter in one of our tests. Real carriers in such a crystal may hop as small polarons, which are left out.", "Coordinates of k are in the reciprocal axes of the conventional cell.", "The remaining notes are on the crystal's structure and ground state.", "r²SCAN+U can choose the wrong magnetic order, or give one to a crystal that really has none.", "A U can give moments to a compound with one d electron that really has none, as it does the metal SrVO₃, and VO₂, whose ions really pair.", "With a U, an order of the d orbitals can distort a crystal far more than it really does."], "caution": "Some of these results are doubtful; see the notes after them.", "structure": {"cell": {"a": 10.417, "b": 5.969, "c": 6.511, "beta": 121.31}, "sites": [["Ca", "2a", 0, 0, 0], ["Ti", "2c", 0, 0, 0.5], ["Ti", "2d", 0, 0.5, 0.5], ["Ti", "4f", 0.25, 0.25, 0.5], ["O", "4i", 0.2237, 0, 0.673], ["O", "4i", 0.2629, 0, 0.3102], ["O", "8j", 0.0298, 0.2493, 0.3112]], "relaxed_in": "r²SCAN+U (U = 1.4 eV on Ti)", "starting_structure": "a calculated one from the Materials Project"}, "values": {"electron_mass_mₑ": 2.1, "electron_masses_by_direction_mₑ": {"along b": 1.2, "at 6° from a": 2.4, "at 6° from the normal to the ab plane": 4.6}, "electron_density_of_states_mass_mₑ": 2.0, "effective_density_of_conduction_states_at_300_K_per_cm3": 7.1e+19, "conduction_bottom_at": "Γ", "distance_to_the_next_conduction_band_of_its_spin_eV": 0.0, "distance_to_the_conduction_bottom_of_the_other_spin_eV": 0.05, "hole_mass_mₑ": 2.8, "hole_masses_by_direction_mₑ": {"along b": 1.7, "at 2° from [10−1]": 2.6, "at 20° from the normal to the ab plane": 8.7}, "hole_density_of_states_mass_mₑ": 5.0, "effective_density_of_valence_states_at_300_K_per_cm3": 2.8e+20, "valence_top_at": "zone-boundary point k = (0.5, 0.5, −0.5)", "distance_to_the_next_valence_band_of_its_spin_eV": 0.04, "distance_to_the_valence_top_of_the_other_spin_eV": "over 3"}, "ground_state": {"method": "r²SCAN+U", "program": "dft", "energy_above_hull_meV_per_atom": 94, "magnetic_order": "ferromagnetic", "kind_of_order_is_decided_in_this_method": false}, "notes_on_the_results": {"notes": ["Holes, whose edge lies at the zone-boundary point k = (0.5, 0.5, −0.5): 1.71 mₑ along b, 2.56 at 2° from [10−1] and 8.73 at 20° from the normal to the ab plane, with a harmonic mean of 2.75. Their density-of-states mass, that of one band with both spins which would hold as many carriers as all their valleys do, is 5.01 mₑ. At the edge's own wavevector, the next band of its spin lies 0.42 eV lower. Among the states within 0.1 eV of the edge, that vertical distance falls to about 0.04 eV. The other spin's edge lies about 3.03 eV lower.", "The gap of these bands, 0.61 eV, is well under HSE06's, 1.15, but HSE06 can overstate the gaps of such compounds, so either may be the nearer.", "The remaining notes are on the crystal's structure and ground state.", "The crystal's relaxation began in space group R-3m with 13 atoms in the primitive cell, and didn't keep that symmetry.", "The magnetic order is undecided, since the lowest states are too close to rank with confidence."]}, "run_times": {"this_property": ["r²SCAN+U single point with band energies, 5 runs (13 atoms, 240 k-points, spin-polarised): from 19 s (bands at 95 k-points) to 42 s (bands at 320 k-points) on 16 vCPUs (AMD EPYC), summing to 2.8 min.", "BoltzTraP2, band interpolation and Boltzmann transport (13 atoms, 8 bands, 612 irreducible k-points): 16 s on 4 vCPUs (AMD EPYC).", "Together these used 45 vCPU-minutes."]}}